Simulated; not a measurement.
{"formula": "CsIBr6", "space_group": "C2/m", "property": "effective masses", "method": {"name": "r²SCAN+rVV10 without spin–orbit coupling or phonons, as the bare bands' conductivity masses, averaged over each edge's carriers at 300 K", "program": "The DFT code and BoltzTraP2 26.3.1", "known_error": "In our tests against HSE06 with spin–orbit coupling, r²SCAN's mean masses were 8% off for the electrons of 12 semiconductors and 13% off for the holes of nine, which were mostly too light."}, "notes": ["A carrier's mass is the harmonic mean over directions.", "The distance to the next band is the least at one k-point, among the states within 0.1 eV of the edge.", "Spin–orbit coupling on its heavy atoms can change the masses markedly.", "Coordinates of k are in the reciprocal axes of the conventional cell.", "The remaining notes are on the crystal's structure and ground state.", "The gap of a halide in r²SCAN+rVV10 is typically 25 to 35% too narrow, by our tests."], "values": {"electron_mass_mₑ": 0.37, "electron_masses_by_direction_mₑ": {"at 23° from the normal to the ab plane": 0.21, "along b": 0.3, "at 7° from [10−1]": 47}, "electron_density_of_states_mass_mₑ": 2.6, "effective_density_of_conduction_states_at_300_K_per_cm3": 1.1e+20, "conduction_bottom_at": "zone-boundary point k = (0, 1, 0)", "distance_to_the_next_conduction_band_eV": 0.1, "hole_mass_mₑ": 0.7, "hole_masses_by_direction_mₑ": {"at 22° from the normal to the ab plane": 0.4, "along b": 0.62, "at 8° from [10−1]": 4.7}, "hole_density_of_states_mass_mₑ": 1.4, "effective_density_of_valence_states_at_300_K_per_cm3": 4.2e+19, "valence_top_at": "zone-boundary point k = (0, 1, 0)", "distance_to_the_next_valence_band_eV": 0.03}, "structure": {"cell": {"a": 8.88, "b": 11.2, "c": 6.437, "beta": 106.07}, "sites": [["Cs", "2a", 0, 0, 0], ["I", "2d", 0, 0.5, 0.5], ["Br", "4i", 0.2161, 0, 0.5743], ["Br", "8j", 0.1655, 0.3079, 0.8592]], "relaxed_in": "r²SCAN+rVV10", "starting_structure": "a calculated one from the Alexandria database"}, "ground_state": {"method": "r²SCAN+rVV10", "program": "dft", "energy_above_hull_meV_per_atom": 55, "magnetic_order": "none"}, "notes_on_the_results": {"notes": ["The interpolation failed our checks on a uniform k-mesh of 200 points, so these masses are from one of 576, with any finer points near the band edges."]}, "run_times": {"this_property": ["r²SCAN+rVV10 single point with band energies, 11 runs (8 atoms, 36 k-points): from 7 s (bands at 165 k-points) to 28 s (bands at 754 k-points) on 16 vCPUs (Intel Xeon), summing to 2.9 min.", "r²SCAN+rVV10 single point with band energies (8 atoms, 36 k-points, bands at 16 k-points): 11 s on 4 vCPUs (Intel Xeon).", "BoltzTraP2, band interpolation and Boltzmann transport (8 atoms, 5 bands, 651 irreducible k-points): 18 s on 4 vCPUs (AMD EPYC).", "BoltzTraP2, band interpolation and Boltzmann transport (8 atoms, 5 bands, 1,685 irreducible k-points): 2.2 min on 32 vCPUs (AMD EPYC).", "Together these used 2.0 vCPU-hours."]}}